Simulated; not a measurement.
{"formula": "CaBi2", "space_group": "Cmcm", "property": "relaxed structure and ground state", "method": {"name": "rev-vdW-DF2", "program": "VASP 6.6.1", "in_general": "The crystal is relaxed with density functional theory in VASP, a plane-wave PAW code, using rev-vdW-DF2, a nonlocal van der Waals functional, with spin. DFT starts from a learned potential's guess (PET-MAD or PET-OMat) where that lies near the starting structure, and from the starting structure too where the guess goes far. A few collinear magnetic orders are tried wherever a moment survives, and the relaxation keeps the starting symmetry unless such an order lowers it. All this is at 0 K, for perfectly ordered crystals, without zero-point energy, spin–orbit coupling or a Hubbard U. VASP gives the energies, forces and stresses, and our own optimiser moves the atoms and the cell, with the stress corrected for the finite cutoff."}, "values": {"volume_Å3_per_atom": 30.64, "density_g_per_cm3": 8.28, "formation_energy_eV_per_atom": -0.592, "band_gap_eV": 0.0, "magnetic_order": "none"}, "structure": {"cell": {"a": 4.743, "b": 17.06, "c": 4.544}, "sites": [["Ca", "4c", 0, 0.0988, 0.25], ["Bi", "4c", 0, 0.4344, 0.25], ["Bi", "4c", 0, 0.7418, 0.25]], "relaxed_in": "rev-vdW-DF2", "starting_structure": "a measured one from the Crystallography Open Database", "before_relaxation": {"space_group": "Cmcm", "cell": {"a": 4.697, "b": 17.069, "c": 4.613}, "sites": [["Ca", "4c", 0, 0.0974, 0.25], ["Bi", "4c", 0, 0.4342, 0.25], ["Bi", "4c", 0, 0.7449, 0.25]]}}, "measured": ["Measured at an unlisted temperature: a = 4.697 Å, b = 17.069 Å and c = 4.613 Å (Winiarski et al., Physical Chemistry Chemical Physics, 2016; COD 7226121). The relaxed volume is 0.6% smaller. In the measured cell, the relaxed fractional coordinates put every atom within 0.06 Å of its measured place."], "notes_on_the_results": {"notes": ["Relaxed CaBi₂: space group Cmcm, 6 atoms in the primitive cell, 30.64 Å³ per atom, 8.28 g/cm³", "Neighbours: Ca has 10 Bi at 3.33 to 3.67 Å and 2 Ca at 4.06 Å. Bi1 has 2 Bi at 3.19 Å and 6 Ca (4 at 3.33 and 2 at 3.67 Å). Bi2 has 4 Bi at 3.30 Å and 4 Ca (2 at 3.40 and 2 at 3.54 Å).", "Formation energy: −0.592 eV per atom, from fcc Ca (space group Fm-3m) and rhombohedral Bi (space group R-3m).", "Magnetism: no moments survive from a start with parallel spins.", "Band gap (rev-vdW-DF2): none, so it is a metal. The density of states at the Fermi level, averaged over about 0.1 eV, is 0.33 per eV per atom."]}, "run_times": {"this_calculation": ["VASP, rev-vdW-DF2 single point, 2 runs (6 atoms): 46 s (32 k-points, spin-polarised, light settings) and 96 s (280 k-points) on 16 vCPUs.", "The learned potential PET-OMat, finite-difference Hessian to precondition DFT's relaxation, 2 runs (6 atoms): 8 to 10 s each on 4 vCPUs (Intel Xeon).", "VASP, rev-vdW-DF2 relaxation, 2 runs (6 atoms): 7.5 min (280 k-points, 6 steps) and 43 min (96 k-points, 5 steps) on 16 vCPUs (AMD EPYC).", "VASP, rev-vdW-DF2 single point with band energies (6 atoms, 280 k-points, bands at 116 k-points): 3.1 min on 16 vCPUs (Intel Xeon).", "Together these used 15 vCPU-hours."]}}